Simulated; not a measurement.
{"series": "Si in diamond", "what_changes": "the dopant's concentration, and with it the shape of its ordered array", "about": "These values are gathered from the members' own records, and the series may have further members that aren't given here. A pair of members is compared in the methods that have both. The methods disagree on it if two put it in opposite orders, each by more than any stated margin, and it's otherwise too close to tell if one is within that margin. Signs are counted likewise. A percentage is null where the mean size is within the margin. Agreement between methods doesn't show that they're right.", "quantities": [{"quantity": "free electrons for each dopant, with holes negative", "methods_and_checks": ["Plane-wave PAW calculations in VASP 6.6.1 (our patched build) of ordered supercells with the undoped lattice, on r²SCAN's structures (with rVV10 in a layered host), with no spin–orbit coupling. Our own script unfolds their bands onto the host's."], "members": [{"member": "0.781% of the C sites (1.4×10²¹ cm⁻³)", "HSE06": 0.0, "r²SCAN": 0.0, "TASK": 0.0, "LAK": 0.0}, {"member": "1.56% of the C sites (2.8×10²¹ cm⁻³)", "note": "In HSE06, r²SCAN, TASK and LAK other states lie between the host's edges, so the cell's own gap is narrower.", "HSE06": 0.0, "r²SCAN": 0.0, "TASK": 0.0, "LAK": 0.0}, {"member": "3.12% of the C sites (5.5×10²¹ cm⁻³)", "HSE06": 0.0, "r²SCAN": 0.0, "TASK": 0.0, "LAK": 0.0}], "agreement": {"margin": 0.15, "all methods": {"on_each_member's_sign": {"agree": 0, "disagree": 0, "too_close_to_tell": 3}, "on_each_pair's_order": {"agree": 0, "disagree": 0, "too_close_to_tell": 3}}, "r²SCAN against HSE06": {"on_each_member's_sign": {"agree": 0, "disagree": 0, "too_close_to_tell": 3}, "on_each_pair's_order": {"agree": 0, "disagree": 0, "too_close_to_tell": 3}, "mean_difference": 0.0, "mean_absolute_difference_as_percent_of_the_mean_size": null, "mean_absolute_difference_in_changes_between_members_as_percent_of_their_mean_size": null}, "TASK against HSE06": {"on_each_member's_sign": {"agree": 0, "disagree": 0, "too_close_to_tell": 3}, "on_each_pair's_order": {"agree": 0, "disagree": 0, "too_close_to_tell": 3}, "mean_difference": 0.0, "mean_absolute_difference_as_percent_of_the_mean_size": null, "mean_absolute_difference_in_changes_between_members_as_percent_of_their_mean_size": null}, "LAK against HSE06": {"on_each_member's_sign": {"agree": 0, "disagree": 0, "too_close_to_tell": 3}, "on_each_pair's_order": {"agree": 0, "disagree": 0, "too_close_to_tell": 3}, "mean_difference": 0.0, "mean_absolute_difference_as_percent_of_the_mean_size": null, "mean_absolute_difference_in_changes_between_members_as_percent_of_their_mean_size": null}}}, {"quantity": "the gap between the cell's own filled and empty bands, at the undoped lattice, in eV", "methods_and_checks": ["Plane-wave PAW calculations in VASP 6.6.1 (our patched build) of ordered supercells with the undoped lattice, on r²SCAN's structures (with rVV10 in a layered host), with no spin–orbit coupling. Our own script unfolds their bands onto the host's. It's over the k-points that were run, and counts the dopant's own bands. It's negative where they overlap, and isn't given where the carriers are clearly free or a band is partly filled."], "members": [{"member": "0.781% of the C sites (1.4×10²¹ cm⁻³)", "HSE06": 5.153, "r²SCAN": 4.206, "TASK": 4.19, "LAK": 4.621}, {"member": "1.56% of the C sites (2.8×10²¹ cm⁻³)", "note": "In HSE06, r²SCAN, TASK and LAK other states lie between the host's edges, so the cell's own gap is narrower.", "HSE06": 5.028, "r²SCAN": 4.093, "TASK": 4.081, "LAK": 4.5}, {"member": "3.12% of the C sites (5.5×10²¹ cm⁻³)", "HSE06": 4.972, "r²SCAN": 4.03, "TASK": 4.029, "LAK": 4.43}], "agreement": {"margin": 0.01, "all methods": {"on_each_member's_sign": {"agree": 3, "disagree": 0}, "on_each_pair's_order": {"agree": 3, "disagree": 0}}, "r²SCAN against HSE06": {"on_each_member's_sign": {"agree": 3, "disagree": 0}, "on_each_pair's_order": {"agree": 3, "disagree": 0}, "mean_difference": -0.941, "mean_absolute_difference_as_percent_of_the_mean_size": 18.6, "mean_absolute_difference_in_changes_between_members_as_percent_of_their_mean_size": 6.6}, "TASK against HSE06": {"on_each_member's_sign": {"agree": 3, "disagree": 0}, "on_each_pair's_order": {"agree": 3, "disagree": 0}, "mean_difference": -0.951, "mean_absolute_difference_as_percent_of_the_mean_size": 18.8, "mean_absolute_difference_in_changes_between_members_as_percent_of_their_mean_size": 11.0}, "LAK against HSE06": {"on_each_member's_sign": {"agree": 3, "disagree": 0}, "on_each_pair's_order": {"agree": 3, "disagree": 0}, "mean_difference": -0.534, "mean_absolute_difference_as_percent_of_the_mean_size": 10.6, "mean_absolute_difference_in_changes_between_members_as_percent_of_their_mean_size": 7.7}}}, {"quantity": "the change in the gap between the host's band edges, at the undoped lattice, in eV", "methods_and_checks": ["Plane-wave PAW calculations in VASP 6.6.1 (our patched build) of ordered supercells with the undoped lattice, on r²SCAN's structures (with rVV10 in a layered host), with no spin–orbit coupling. Our own script unfolds their bands onto the host's. None of these functionals has the carriers' dynamical screening, which narrows a real doped crystal's gap, and only the hybrid has part of their exchange. The gap's narrowing by carriers missed our check: for Si in β-Ga₂O₃ and Zn in GaAs, HSE06 gave only about 12% of that inferred from measurements, and the meta-GGAs about 5%. For 11 isovalent dopants in tetrahedral hosts and In₂O₃, HSE06's change of gap, with the lattice free, always had the measured sign, and a median error of 0.02 eV, or 18% (15 to 34% in the meta-GGAs). It missed our check on the differences between one host's dopants. The array's shape matters. For 147 dopants in two shapes of cell, scaled to one concentration, r²SCAN's change of gap differed by a median of 0.012 eV (28% of it), and for one in ten by over 0.04 eV, or more than its own size. The edges are the host's own, at Γ and at 0.73 of the way from Γ to X, and each is the mean of any states that the dopant splits, at one k-point of the cell. Its own states, a split-off one or another valley may lie further into the gap."], "members": [{"member": "0.781% of the C sites (1.4×10²¹ cm⁻³)", "HSE06": -0.102, "r²SCAN": -0.094, "TASK": -0.085, "LAK": -0.102}, {"member": "1.56% of the C sites (2.8×10²¹ cm⁻³)", "note": "In HSE06, r²SCAN, TASK and LAK other states lie between the host's edges, so the cell's own gap is narrower.", "HSE06": -0.181, "r²SCAN": -0.167, "TASK": -0.154, "LAK": -0.181}, {"member": "3.12% of the C sites (5.5×10²¹ cm⁻³)", "HSE06": -0.324, "r²SCAN": -0.291, "TASK": -0.266, "LAK": -0.316}], "agreement": {"margin": 0.01, "all methods": {"on_each_member's_sign": {"agree": 3, "disagree": 0}, "on_each_pair's_order": {"agree": 3, "disagree": 0}}, "r²SCAN against HSE06": {"on_each_member's_sign": {"agree": 3, "disagree": 0}, "on_each_pair's_order": {"agree": 3, "disagree": 0}, "mean_difference": 0.0183, "mean_absolute_difference_as_percent_of_the_mean_size": 9.1, "mean_absolute_difference_in_changes_between_members_as_percent_of_their_mean_size": 11.3}, "TASK against HSE06": {"on_each_member's_sign": {"agree": 3, "disagree": 0}, "on_each_pair's_order": {"agree": 3, "disagree": 0}, "mean_difference": 0.034, "mean_absolute_difference_as_percent_of_the_mean_size": 16.8, "mean_absolute_difference_in_changes_between_members_as_percent_of_their_mean_size": 18.5}, "LAK against HSE06": {"on_each_member's_sign": {"agree": 3, "disagree": 0}, "on_each_pair's_order": {"agree": 3, "disagree": 0}, "mean_difference": 0.00267, "mean_absolute_difference_as_percent_of_the_mean_size": 1.3, "mean_absolute_difference_in_changes_between_members_as_percent_of_their_mean_size": 3.6}}}, {"quantity": "the change in the gap once the lattice is free, in eV", "methods_and_checks": ["Plane-wave PAW calculations in VASP 6.6.1 (our patched build) of ordered supercells with the undoped lattice, on r²SCAN's structures (with rVV10 in a layered host), with no spin–orbit coupling. Our own script unfolds their bands onto the host's. None of these functionals has the carriers' dynamical screening, which narrows a real doped crystal's gap, and only the hybrid has part of their exchange. The gap's narrowing by carriers missed our check: for Si in β-Ga₂O₃ and Zn in GaAs, HSE06 gave only about 12% of that inferred from measurements, and the meta-GGAs about 5%. For 11 isovalent dopants in tetrahedral hosts and In₂O₃, HSE06's change of gap, with the lattice free, always had the measured sign, and a median error of 0.02 eV, or 18% (15 to 34% in the meta-GGAs). It missed our check on the differences between one host's dopants. The array's shape matters. For 147 dopants in two shapes of cell, scaled to one concentration, r²SCAN's change of gap differed by a median of 0.012 eV (28% of it), and for one in ten by over 0.04 eV, or more than its own size. The edges are the host's own, at Γ and at 0.73 of the way from Γ to X, and each is the mean of any states that the dopant splits, at one k-point of the cell. Its own states, a split-off one or another valley may lie further into the gap. To that is added the undoped host's change of gap, in r²SCAN, under the strain that would free the doped cell."], "members": [{"member": "0.781% of the C sites (1.4×10²¹ cm⁻³)", "HSE06": -0.131, "r²SCAN": -0.123, "TASK": -0.115, "LAK": -0.131}, {"member": "1.56% of the C sites (2.8×10²¹ cm⁻³)", "note": "In HSE06, r²SCAN, TASK and LAK other states lie between the host's edges, so the cell's own gap is narrower.", "HSE06": -0.24, "r²SCAN": -0.225, "TASK": -0.212, "LAK": -0.239}, {"member": "3.12% of the C sites (5.5×10²¹ cm⁻³)", "HSE06": -0.441, "r²SCAN": -0.408, "TASK": -0.383, "LAK": -0.433}], "agreement": {"margin": 0.01, "all methods": {"on_each_member's_sign": {"agree": 3, "disagree": 0}, "on_each_pair's_order": {"agree": 3, "disagree": 0}}, "r²SCAN against HSE06": {"on_each_member's_sign": {"agree": 3, "disagree": 0}, "on_each_pair's_order": {"agree": 3, "disagree": 0}, "mean_difference": 0.0187, "mean_absolute_difference_as_percent_of_the_mean_size": 6.9, "mean_absolute_difference_in_changes_between_members_as_percent_of_their_mean_size": 8.1}, "TASK against HSE06": {"on_each_member's_sign": {"agree": 3, "disagree": 0}, "on_each_pair's_order": {"agree": 3, "disagree": 0}, "mean_difference": 0.034, "mean_absolute_difference_as_percent_of_the_mean_size": 12.6, "mean_absolute_difference_in_changes_between_members_as_percent_of_their_mean_size": 13.5}, "LAK against HSE06": {"on_each_member's_sign": {"agree": 3, "disagree": 0}, "on_each_pair's_order": {"agree": 3, "disagree": 0}, "mean_difference": 0.003, "mean_absolute_difference_as_percent_of_the_mean_size": 1.1, "mean_absolute_difference_in_changes_between_members_as_percent_of_their_mean_size": 2.6}}}, {"quantity": "the lattice's mean linear strain over the dopants' density, in Å³", "methods_and_checks": ["r²SCAN in VASP 6.6.1 (our patched build): the stress of an ordered supercell, relaxed at the undoped lattice, over the host's stiffness. Against measured lattices, for 17 dopants in Si, Ge, diamond, GaAs, GaSb and two oxides, the median error in the strain over the dopants' density was 0.25 Å³, or 9%, with every sign right, which passed our check. In those oxides, Nb's in SrTiO₃ was 1% too large, and Sn's in In₂O₃ 37% too small. It has no layered host."], "members": [{"member": "0.781% of the C sites (1.4×10²¹ cm⁻³)", "r²SCAN": 3.04}, {"member": "1.56% of the C sites (2.8×10²¹ cm⁻³)", "note": "In HSE06, r²SCAN, TASK and LAK other states lie between the host's edges, so the cell's own gap is narrower.", "r²SCAN": 3.04}, {"member": "3.12% of the C sites (5.5×10²¹ cm⁻³)", "r²SCAN": 3.06}]}]}